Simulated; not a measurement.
{"formula": "Cu2ZnGeTe4", "space_group": "I-4", "property": "point defect", "of": {"defect": "Mg on Cu's site", "site": ["Cu", "2c", 0, 0.5, 0.25]}, "method": {"name": "HSE06 supercell at one k-point, with the atoms held where r²SCAN+rVV10 left them after a search in PBEsol, and corrected for its size", "program": "VASP 6.6.1, with our DFT code for the band gap and the permittivities, and pydefect 0.10.1 for the correction", "known_error": "Twenty donors' levels were 0.13 eV from measured ones on average, but the eight deeper than 0.1 eV were 0.3 off and the worst 1.2; those tests had no host whose gap r²SCAN closes."}, "notes": ["A shallow level's depth isn't the hybrid's own, since the model takes its mass and permittivity from the study in r²SCAN.", "The remaining notes are on the crystal's structure and ground state.", "r²SCAN+rVV10 puts Cu's and Ag's filled d levels too high, so such a compound's gap is typically 0.6 to 1.1 eV too narrow, and can close."], "caution": "Some of these results are doubtful; see the notes after them.", "structure": {"cell": {"a": 5.991, "c": 11.923}, "sites": [["Cu", "2a", 0, 0, 0], ["Cu", "2c", 0, 0.5, 0.25], ["Zn", "2b", 0, 0, 0.5], ["Ge", "2d", 0, 0.5, 0.75], ["Te", "8g", 0.239, 0.2491, 0.1236]], "relaxed_in": "r²SCAN+rVV10", "starting_structure": "a calculated one from the Materials Project"}, "values": {"host_band_gap_eV": 0.55, "stable_charges": [1, 0], "transition_levels": [{"charges": "+1/0", "above_valence_band_eV": 0.53, "below_conduction_band_eV": 0.01, "kind": "shallow donor"}]}, "ground_state": {"method": "r²SCAN+rVV10", "program": "our DFT code", "energy_above_hull_meV_per_atom": 11, "magnetic_order": "none"}, "notes_on_the_results": {"notes": ["Charges from +1 to −1 were calculated, in a supercell of 48 atoms whose images lie 11.2 Å apart. There, at one mean-value k-point, away from Γ, VASP relaxed nine defect structures with PBEsol, and then, with r²SCAN+rVV10, the best at each charge that the defect held. A relaxation stops, often at its first step in the second functional, once it is predicted to gain under 4 meV more in the first or 8 meV in the second, and that gain is counted. One that runs out of steps may have up to 50 meV left. The size correction (after Kumagai and Oba) uses a static permittivity of 14.5 to 14.8 by axis, from our DFT code's perturbation theory with r²SCAN. That functional gives this crystal a direct gap of only 0.22 eV, so the permittivity is a rough one, from a coarse k-mesh that avoids the points of high symmetry. Of two sites it is on the one that is lowest at a charge of +1, by 0.07 eV in PBEsol. Its other charges were started only there, and on another site its levels may differ.", "VASP then ran HSE06 on two of the defect's structures and on the perfect cell, with the atoms held. Those are the states that were stable in r²SCAN or might become so, and the hybrid hasn't tested any other charge. The valence-band top is the perfect cell's highest level, moved by r²SCAN's step from its k-point to the true top, and the gap of 0.5 eV is HSE06's by our DFT code. Spin–orbit coupling is left out, and may narrow that gap by up to a few tenths of an eV.", "As the Fermi level rises through the gap, the defect's charge goes from +1 to 0. (+1/0) is shallow: no deeper state of its electron was found, and a hydrogen-like model with a calculated band mass of 0.22 free-electron masses binds it by roughly 0.014 eV. No negative state was found to be stable in the gap.", "Counting from the valence-band top, the study from r²SCAN+rVV10's energies, in the same gap, has (+1/0) shallow, about 0.014 eV from the conduction-band bottom by a hydrogen-like model.", "At a charge of +1, it has 4 Te at 2.74 Å, where Cu had 4 Te at 2.57 Å.", "In HSE06 some of the charge is in a band at a charge of 0, so that state is left out.", "These further numbers aren't settled. A state at a charge of 0 isn't counted, since some of the charge is in a band. If it is counted, then by HSE06's own states, at +1 and 0, (+1/0) lies 0.35 eV inside the conduction band. The energy of so spread an electron depends on the cell. At its one k-point, the perfect crystal's lowest empty level lies 0.48 eV above the conduction-band bottom, and the electron gains up to 0.10 eV by exchange with itself.", "A DX centre isn't ruled out, since the search has missed that deep state of charge −1 in other such donors. With so narrow a gap in r²SCAN the bands are far from parabolic, so the band mass is rough, and so is a shallow level's depth. Only the nearest neighbours are listed, so longer bonds may be left out.", "In r²SCAN+rVV10 the crystal's bands meet or nearly do, so its step to the valence-band top is rough."]}, "run_times": {"this_property": ["Our DFT code, r²SCAN single point, 2 runs (8 atoms): 10 s (4×4×4 k-mesh) and 24 s (432 k-points) on 4 vCPUs (AMD EPYC).", "Our DFT code, r²SCAN single point with band energies (8 atoms, 200 k-points, bands at 162 k-points): 18 s on 16 vCPUs (AMD EPYC).", "Our DFT code, r²SCAN single point with band energies, 3 runs (8 atoms): from 11 s (5×5×5 k-mesh, bands at 4 k-points) to 15 s (200 k-points, bands at 3 k-points) on 4 vCPUs (AMD EPYC), summing to 41 s.", "Our DFT code, HSE06 single point with band energies, 2 runs (8 atoms, 75 k-points, bands at 3 k-points): 68 to 72 s each on 16 vCPUs (AMD EPYC).", "Our DFT code, HSE06 single point (8 atoms, 75 k-points): 43 s on 16 vCPUs (AMD EPYC).", "Our DFT code, r²SCAN DFPT permittivity and Born charges with their ground state (8 atoms, 4×4×4 k-mesh): 3.2 min on 16 vCPUs (AMD EPYC).", "Our DFT code, r²SCAN DFPT Γ-point phonons with their ground state (8 atoms, 4×4×4 k-mesh): 11 min on 16 vCPUs (AMD EPYC).", "pydefect, finite-size charge corrections, 9 runs: 2 to 3 s each on 4 vCPUs (AMD EPYC), summing to 20 s.", "Its runs, timed or not, include those on the perfect crystal, and the semilocal search for the defect's structures."]}}